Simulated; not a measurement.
{"material": "amorphous SiO₂/largely crystalline HfO₂ with an oxide layer of 75% Lu and 25% La", "family": "dipole layers between amorphous silica and largely crystalline hafnia", "design": {"dopant": "La", "codopant": "Lu", "share": 75}, "added_cations_1e14_per_cm2": {"La": 1.81, "Lu": 5.44}, "method": "Learned potentials made this structure. NEP89 quenched the two films, and PET-MAD relaxed them, and then, with every mass set to 25 u, melted the middle of the stack at 5000 K, held it at 3200 K for 4.5 ps, cooled it to 1400 K in 9 ps and then to 100 K, and relaxed it. r²SCAN at 500 eV (PAW, Γ point, dipole correction) then relaxed it for up to 12 steps, towards 0.12 eV/Å. Atoms tagged 0 stayed where the potentials put them, and those tagged 2 moved as one body. The undoped stacks' and crystalline oxides' values were calculated beforehand in the DFT code, with the same PAW files. A threshold shift is the vacuum step of a blank, which is the same stack with a layer of HfO₂, less this stack's.", "check_against_measurements": "This method missed its check: for six elements, differences between mean shifts were 0.32 V off, where 0.25 was allowed and predicting no change gives 0.44. That supports a large change's direction, and not its size. The other quantities are unchecked. No measured shift was compared for Lu.", "limits": "There is no silicon channel, gate metal or fixed charge, and the layer was put at the interface by hand. The potentials have no explicit long-range electrostatics. PET-MAD's energies favour large dipoles more than r²SCAN's do, so it probably exaggerates differences between layers. The slab's free faces can set its gap. The melt's height is fixed by an assumed volume for each oxide, which the added thickness mostly repeats.", "note": "This is one small glass. Its step scatters from glass to glass by 0.6 to 1.2 V, depending on the layer, so only the mean of many is a prediction. A state's shares are as the DFT code divides it among the atoms, and another division would give other shares.", "zero_of_the_shifts": "The blank only adds HfO₂ to HfO₂, which should shift nothing, yet its vacuum step lies 0.26 ± 0.05 V from that of the stack with no layer, for an unknown cause. So the zero of these shifts is unsure by about that much, and those from the blank were mostly more negative than the measured ones.", "threshold_shift_of_all_cells_V": {"mean": -0.294, "standard_error": 0.073, "cells": 128, "mean_from_the_stack_with_no_layer": -0.029}, "r2SCAN": {"vacuum_step_hafnia_less_silica_eV": -0.51, "slab_gap_eV": 4.275, "highest_filled_state_shares": {"O": 0.94, "Si": 0.0, "Hf": 0.05, "La": 0.0, "Lu": 0.01}, "lowest_empty_state_shares": {"O": 0.56, "Si": 0.04, "Hf": 0.14, "La": 0.05, "Lu": 0.21}, "threshold_shift_V": -1.034, "largest_force_left_eV_per_angstrom": 0.107, "dopants": {"La": {"effective_coordination_number": 4.22, "oxygen_bond_angstrom": 2.382, "share_of_its_oxygens_on_Si": 0.6, "share_of_its_oxygens_on_Hf": 0.3}, "Lu": {"effective_coordination_number": 4.94, "oxygen_bond_angstrom": 2.201, "share_of_its_oxygens_on_Si": 0.6, "share_of_its_oxygens_on_Hf": 0.44}}, "Si_O_Si_bridges": 38, "oxygens_on_one_Si": 20, "O_O_bonds": 0}, "structure_from_the_learned_potentials": {"cell_angstrom": [10.5, 10.5, 29.0], "elements": "O Si Si Si O O O Si O O O O O O O Si O O Si Si O O Si O O Si O O Si O Si O Si O Si O O O Si O O O O O Si Si O O O Si O O O O Si O O Si O O O O O Si O Si O Si Si Si O O O O O Hf O Hf O O Hf Hf Hf Hf Hf O O O Hf O O O O Hf O Hf O O O O O O O O O O O O O Hf O Hf Hf O Hf Hf O O O O Hf Hf O O O Hf O O Hf O Hf Hf Hf O O O Hf O O O O Hf O O La O Lu O O Lu Lu O O O Lu O La Lu O O O O O Lu", "tags": "11101010011010101100010010001110100001111110111101101010100001010011101011112111111121212122222122121222122212212221111121112221112222112212212111111111111111111111", "positions_angstrom": [[10.027, 8.529, 13.131], [6.338, 8.333, 10.182], [0.25, 9.262, 11.928], [6.634, 8.382, 7.318], [6.513, 0.75, 12.38], [3.826, 2.789, 8.633], [4.159, 10.075, 12.846], [9.465, 2.589, 8.085], [0.504, 2.255, 7.622], [7.654, 7.888, 11.044], [0.426, 8.45, 10.518], [0.215, 10.23, 7.579], [1.41, 2.55, 16.375], [9.564, 5.928, 5.898], [5.386, 9.44, 10.804], [0.152, 10.073, 5.944], [5.424, 10.436, 15.262], [5.502, 6.879, 10.102], [8.408, 1.641, 5.649], [4.251, 2.934, 7.093], [5.741, 6.997, 7.32], [8.809, 1.009, 16.696], [5.97, 5.375, 7.24], [7.142, 5.053, 6.177], [3.081, 7.593, 13.723], [5.689, 0.572, 5.911], [8.088, 7.968, 6.774], [10.138, 7.206, 8.208], [10.406, 1.445, 10.743], [1.131, 5.3, 12.619], [6.013, 5.306, 10.126], [8.391, 1.663, 7.283], [3.953, 2.914, 10.27], [6.766, 9.087, 8.76], [2.854, 0.858, 5.956], [1.548, 0.157, 5.284], [4.211, 0.313, 5.241], [1.159, 0.936, 9.808], [0.253, 7.057, 9.696], [7.288, 5.235, 11.068], [4.888, 4.26, 10.626], [6.943, 8.214, 18.2], [2.655, 3.427, 11.093], [4.683, 4.481, 6.794], [8.279, 6.432, 11.524], [3.911, 0.54, 15.345], [2.876, 9.732, 15.059], [9.415, 2.278, 9.694], [3.076, 2.492, 6.031], [6.4, 3.815, 14.712], [1.512, 6.086, 9.716], [6.43, 4.784, 8.676], [9.632, 6.17, 10.582], [9.149, 4.119, 7.689], [2.952, 9.192, 13.466], [2.651, 0.53, 7.567], [1.717, 9.701, 12.513], [9.586, 7.378, 6.675], [9.504, 0.503, 5.25], [8.792, 3.213, 5.25], [6.974, 1.133, 5.06], [4.46, 1.491, 10.876], [6.045, 9.573, 6.405], [5.148, 0.258, 11.74], [5.433, 1.809, 6.947], [8.686, 4.574, 6.195], [9.865, 0.13, 11.536], [5.911, 5.879, 16.578], [0.438, 5.908, 16.654], [1.196, 0.878, 8.2], [8.576, 6.19, 13.042], [10.424, 8.464, 5.778], [8.446, 2.711, 20.289], [9.952, 2.833, 18.211], [2.681, 4.235, 14.458], [6.448, 4.221, 19.818], [10.154, 1.34, 22.125], [1.459, 1.79, 18.3], [4.972, 8.032, 20.307], [1.415, 8.399, 20.191], [6.465, 9.239, 16.497], [10.13, 4.168, 19.809], [8.327, 6.758, 18.642], [6.574, 9.324, 19.851], [6.654, 5.119, 23.513], [3.243, 3.151, 18.275], [4.906, 9.071, 23.878], [4.857, 2.742, 20.317], [4.906, 7.703, 22.407], [10.299, 4.982, 15.453], [3.15, 3.868, 21.928], [6.654, 6.587, 22.119], [10.158, 3.868, 21.93], [10.154, 5.117, 23.516], [3.152, 1.339, 22.122], [10.124, 9.263, 19.774], [4.901, 3.822, 23.878], [1.407, 9.068, 23.879], [6.692, 5.641, 18.009], [10.153, 6.587, 22.123], [1.317, 5.259, 19.921], [1.406, 3.821, 23.89], [1.403, 1.01, 23.94], [8.404, 1.014, 23.939], [0.524, 7.431, 15.919], [8.4, 6.266, 23.937], [6.661, 3.866, 21.93], [4.905, 1.012, 23.932], [4.775, 5.27, 19.855], [4.905, 2.453, 22.406], [6.662, 9.116, 21.924], [4.75, 1.461, 18.704], [1.404, 7.702, 22.405], [1.403, 6.264, 23.937], [8.405, 7.704, 22.405], [3.06, 4.338, 19.926], [4.385, 5.336, 16.543], [9.632, 8.292, 18.084], [4.984, 0.018, 20.08], [1.97, 5.578, 16.974], [10.154, 10.364, 23.51], [3.306, 9.132, 19.711], [6.391, 0.2, 18.027], [8.154, 9.208, 15.536], [3.156, 6.588, 22.123], [6.656, 10.368, 23.509], [10.156, 9.117, 21.923], [0.314, 0.086, 18.329], [8.192, 1.547, 18.561], [8.45, 7.94, 20.31], [1.403, 2.455, 22.414], [8.406, 2.457, 22.412], [3.153, 10.364, 23.509], [8.409, 3.822, 23.889], [6.534, 2.741, 18.411], [1.288, 2.692, 20.155], [3.153, 5.117, 23.514], [6.658, 1.339, 22.12], [8.383, 10.481, 19.804], [4.906, 6.264, 23.94], [8.408, 9.071, 23.88], [3.428, 3.442, 16.135], [3.153, 9.116, 21.922], [10.293, 1.575, 14.397], [3.674, 5.332, 12.764], [5.569, 4.363, 13.439], [1.525, 2.544, 13.683], [5.568, 7.434, 16.096], [9.915, 5.649, 17.923], [10.413, 6.517, 13.863], [3.182, 7.25, 16.259], [3.763, 1.206, 16.823], [3.315, 1.71, 14.403], [0.293, 2.539, 11.827], [10.051, 9.538, 16.475], [6.912, 5.161, 15.54], [8.136, 0.68, 13.886], [0.764, 4.467, 10.85], [2.836, 0.571, 19.138], [7.762, 2.906, 14.582], [5.336, 3.034, 15.676], [3.432, 8.485, 17.863], [8.322, 5.243, 19.979], [9.682, 2.911, 15.932]]}, "structure_after_r2SCAN": {"cell_angstrom": [10.5, 10.5, 29.0], "elements": "O Si Si Si O O O Si O O O O O O O Si O O Si Si O O Si O O Si O O Si O Si O Si O Si O O O Si O O O O O Si Si O O O Si O O O O Si O O Si O O O O O Si O Si O Si Si Si O O O O O Hf O Hf O O Hf Hf Hf Hf Hf O O O Hf O O O O Hf O Hf O O O O O O O O O O O O O Hf O Hf Hf O Hf Hf O O O O Hf Hf O O O Hf O O Hf O Hf Hf Hf O O O Hf O O O O Hf O O La O Lu O O Lu Lu O O O Lu O La Lu O O O O O Lu", "tags": "11101010011010101100010010001110100001111110111101101010100001010011101011112111111121212122222122121222122212212221111121112221112222112212212111111111111111111111", "positions_angstrom": [[9.882, 8.63, 12.983], [6.221, 8.386, 10.177], [0.062, 9.47, 11.852], [6.634, 8.382, 7.318], [6.282, 0.883, 12.216], [3.826, 2.789, 8.633], [3.967, 10.136, 12.783], [9.465, 2.589, 8.085], [0.504, 2.255, 7.622], [7.475, 7.982, 11.134], [0.354, 8.656, 10.453], [0.215, 10.23, 7.579], [0.888, 3.329, 16.354], [9.564, 5.928, 5.898], [5.2, 9.499, 10.705], [0.152, 10.073, 5.944], [5.06, 11.33, 15.189], [5.428, 6.898, 10.068], [8.408, 1.641, 5.649], [4.251, 2.934, 7.093], [5.741, 6.997, 7.32], [8.215, 1.825, 16.788], [5.97, 5.375, 7.24], [7.142, 5.053, 6.177], [2.477, 7.996, 13.772], [5.689, 0.572, 5.911], [8.088, 7.968, 6.774], [10.138, 7.206, 8.208], [10.387, 1.516, 10.742], [0.719, 5.183, 12.588], [5.972, 5.323, 10.137], [8.391, 1.663, 7.283], [3.81, 3.027, 10.245], [6.766, 9.087, 8.76], [2.854, 0.858, 5.956], [1.548, 0.157, 5.284], [4.211, 0.313, 5.241], [1.126, 0.977, 9.804], [0.177, 7.215, 9.74], [7.242, 5.311, 11.097], [4.86, 4.265, 10.63], [6.413, 9.098, 18.24], [2.476, 3.713, 10.817], [4.683, 4.481, 6.794], [8.179, 6.556, 11.574], [3.472, 1.265, 15.278], [2.647, 10.251, 15.035], [9.452, 2.449, 9.706], [3.076, 2.492, 6.031], [5.826, 4.662, 14.73], [1.445, 6.263, 9.937], [6.43, 4.784, 8.676], [9.492, 6.361, 10.555], [9.149, 4.119, 7.689], [2.619, 9.596, 13.476], [2.651, 0.53, 7.567], [1.432, 10.118, 12.485], [9.586, 7.378, 6.675], [9.504, 0.503, 5.25], [8.792, 3.213, 5.25], [6.974, 1.133, 5.06], [4.153, 1.57, 10.884], [6.045, 9.573, 6.405], [4.91, 0.324, 11.644], [5.433, 1.809, 6.947], [8.686, 4.574, 6.195], [9.636, 0.252, 11.378], [5.392, 6.792, 16.58], [-0.02, 6.664, 16.779], [1.196, 0.878, 8.2], [8.566, 6.298, 13.07], [10.424, 8.464, 5.778], [7.853, 3.649, 20.316], [9.38, 3.731, 18.229], [2.246, 5.002, 14.479], [5.911, 5.114, 19.839], [9.568, 2.305, 22.159], [0.883, 2.687, 18.348], [4.393, 8.954, 20.337], [0.818, 9.324, 20.253], [5.978, 10.107, 16.537], [9.592, 5.094, 19.846], [7.809, 7.661, 18.679], [5.98, 10.221, 19.876], [6.068, 6.084, 23.548], [2.682, 3.949, 18.324], [4.319, 10.036, 23.912], [4.275, 3.659, 20.336], [4.319, 8.668, 22.442], [9.801, 5.718, 15.622], [2.563, 4.833, 21.962], [6.067, 7.551, 22.153], [9.571, 4.833, 21.965], [9.567, 6.082, 23.551], [2.565, 2.304, 22.157], [9.534, 10.171, 19.811], [4.315, 4.786, 23.913], [0.82, 10.032, 23.914], [6.238, 6.516, 17.959], [9.566, 7.552, 22.158], [0.8, 6.133, 19.987], [0.82, 4.786, 23.925], [0.817, 1.975, 23.974], [7.817, 1.979, 23.973], [0.235, 8.129, 16.03], [7.814, 7.23, 23.972], [6.074, 4.831, 21.965], [4.318, 1.977, 23.966], [4.246, 6.177, 19.825], [4.318, 3.418, 22.441], [6.075, 10.081, 21.959], [4.177, 2.326, 18.686], [0.817, 8.667, 22.439], [0.816, 7.229, 23.972], [7.818, 8.669, 22.44], [2.549, 5.22, 19.947], [3.872, 6.252, 16.675], [9.101, 9.193, 18.093], [4.398, 0.934, 20.095], [1.494, 6.178, 17.07], [9.568, 11.329, 23.545], [2.71, 10.03, 19.749], [5.816, 1.065, 18.051], [7.664, 10.05, 15.571], [2.569, 7.553, 22.157], [6.07, 11.332, 23.544], [9.57, 10.082, 21.958], [-0.273, 1.003, 18.393], [7.615, 2.448, 18.63], [7.886, 8.857, 20.339], [0.817, 3.42, 22.448], [7.82, 3.422, 22.446], [2.567, 11.329, 23.544], [7.823, 4.787, 23.923], [5.959, 3.625, 18.432], [0.699, 3.584, 20.193], [2.566, 6.081, 23.549], [6.071, 2.303, 22.154], [7.795, 11.39, 19.859], [4.319, 7.229, 23.975], [7.821, 10.036, 23.915], [2.847, 4.46, 16.262], [2.567, 10.081, 21.957], [9.675, 2.217, 14.497], [3.216, 5.742, 12.502], [5.124, 5.052, 13.325], [1.004, 3.173, 13.832], [5.047, 8.346, 16.124], [9.451, 6.545, 18.049], [10.421, 6.794, 13.844], [2.598, 8.075, 16.316], [3.28, 1.969, 16.733], [2.8, 2.166, 14.144], [0.278, 2.588, 11.838], [9.528, 10.49, 16.518], [6.277, 6.076, 15.444], [7.42, 1.487, 13.997], [0.478, 4.496, 10.698], [2.256, 1.438, 19.102], [7.167, 3.72, 14.714], [4.695, 3.961, 15.671], [2.792, 9.302, 17.94], [7.771, 6.164, 20.018], [9.102, 3.668, 15.965]]}, "run_times": ["melt and quench of 2 cells with the learned potential PET-MAD, 64 runs (164 atoms): 2,063 to 4,478 s each on 4 vCPUs (AMD EPYC, Intel Xeon).", "r²SCAN relaxation, 128 runs (164 atoms): 134 to 1,118 s each on 16 vCPUs (AMD EPYC, Intel Xeon).", "HSE06 single point, 4 runs (164 atoms): 460 to 933 s each on 16 vCPUs (AMD EPYC, Intel Xeon)."]}